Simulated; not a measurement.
{"formula": "CaBiTiO5", "space_group": "P2_1/c", "property": "relaxed structure and formation energy", "method": {"name": "r²SCAN", "program": "dft", "known_error": "On oxides and halides in our tests, it missed measured formation enthalpies by 0.07 eV per atom and volumes by 1% on average. Its competing phases and elements may have used any of our builds. Put on one zero, their energies agreed within 0.13 meV per atom in nine of ten, but about one magnetic run in fifty ended in another state."}, "notes": ["A learned potential took the relaxation's first steps, and DFT finished it. No distortion of lower symmetry was looked for, except any that an order of spins or orbitals brings, so the crystal may be unstable against one.", "The values with spin–orbit coupling rest on a further run, with no atom moved. All the others leave it out. In our tests on four compounds of Pb, formation energies lay 0.12 eV per atom below measured enthalpies on average without the coupling, and 0.03 below with it.", "The hull is built from a list of measured and predicted phases of these elements, in the same method. Most of those were relaxed by a learned potential and then loosely by DFT, which in a few left the potential's cell as it was.", "In our tests the cohesive energies of 22 transition metals missed by 0.4 eV per atom on average, and a compound carries its elements' errors in proportion.", "Without spin–orbit coupling, which lowers free atoms of Tl, Pb, Bi and Po, the cohesive energy is too high.", "The states at the Fermi level are averaged over about 0.1 eV.", "A label such as O1 counts that element's sites, in the structure's order.", "The relaxed crystal is itself among the listed phases, one from the Materials Project."], "values": {"formation_energy_eV_per_atom": -2.43, "energy_above_hull_meV_per_atom": 137, "cohesive_energy_eV_per_atom": 5.34, "band_gap_eV": 0.0, "states_at_fermi_level_per_eV_per_atom": 0.15, "unenhanced_sommerfeld_coefficient_mJ_per_K2_per_mol_of_atoms": 0.36, "density_g_per_cm3": 4.91, "volume_Å3_per_atom": 15.93, "magnetic_order": "none", "formation_energy_with_spin_orbit_eV_per_atom": -2.369, "band_gap_with_spin_orbit_eV": 0.0, "states_at_fermi_level_with_spin_orbit_per_eV_per_atom": 0.15, "dimensions_of_bonding": 3, "is_polar": false, "nearest_neighbours_Å": {"Ti–O": 1.83, "Bi–O": 2.17, "Ca–O": 2.23}, "neighbours": {"Ca": "6 O at 2.23 to 2.50 Å", "Bi": "6 O at 2.17 to 2.33 Å", "Ti": "5 O (4 at 1.83 to 1.88 and 1 at 2.30 Å) [distorted TiO₅ trigonal bipyramid]", "O1, O2 and O4": "1 Ti at 1.83 to 1.88 Å, 1 Ca at 2.23 to 2.31 Å and 1 Bi at 2.21 to 2.33 Å", "O3": "2 Bi at 2.17 and 2.19 Å and 2 Ca at 2.39 and 2.47 Å", "O5": "2 Ti at 1.87 and 2.30 Å, 1 Bi at 2.31 Å and 1 Ca at 2.50 Å"}, "shortest_distances_of_other_pairs_Å": {"Bi–Ti": 3.18, "Ti–Ti": 3.19, "Bi–Bi": 3.39, "Ca–Ti": 3.51, "Ca–Bi": 3.6, "Ca–Ca": 3.6}, "lowest_mixture_of_other_formulas": [{"formula": "CaTiO3", "space_group": "Pnma", "share_of_atoms": 0.625, "formation_energy_eV_per_atom": -3.447, "structure_is_from": "the Materials Project"}, {"formula": "BiO2", "space_group": "C2/c", "share_of_atoms": 0.375, "formation_energy_eV_per_atom": -1.1, "structure_is_from": "the Materials Project"}], "energy_above_that_mixture_meV_per_atom": 137}, "structure": {"cell": {"a": 5.802, "b": 10.778, "c": 8.561, "beta": 107.77}, "sites": [["Ca", "4e", 0.0332, 0.0978, 0.1758], ["Bi", "4e", 0.4747, 0.1017, 0.8448], ["Ti", "4e", 0.3774, 0.6188, 0.053], ["O", "4e", 0.2164, 0.7336, 0.5077], ["O", "4e", 0.2263, 0.5373, 0.1818], ["O", "4e", 0.2775, 0.036, 0.0101], ["O", "4e", 0.3367, 0.2071, 0.3426], ["O", "4e", 0.352, 0.541, 0.853]], "relaxed_in": "r²SCAN", "before_relaxation": {"source": "a calculated one from the Materials Project", "space_group": "P2_1/c", "cell": {"a": 5.885, "b": 10.885, "c": 8.67, "beta": 107.82}, "sites": [["Ca", "4e", 0.0339, 0.097, 0.1773], ["Bi", "4e", 0.4767, 0.1011, 0.8448], ["Ti", "4e", 0.3739, 0.6197, 0.0524], ["O", "4e", 0.2126, 0.7344, 0.5053], ["O", "4e", 0.2243, 0.5367, 0.1805], ["O", "4e", 0.2735, 0.036, 0.008], ["O", "4e", 0.3418, 0.2058, 0.3387], ["O", "4e", 0.353, 0.5428, 0.8531]]}}, "notes_on_the_results": {"notes": ["Through its 6 O, Ca shares edges with 1 Ca, 3 Bi and 1 Ti, and corners with 2 Bi and 3 Ti. Through its 6 O, Bi shares edges with 3 Ca, 1 Bi and 2 Ti, and corners with 2 Ca and 1 Ti. Through its 5 O, Ti shares edges with 1 Ca, 2 Bi and 1 Ti, and corners with 3 Ca and 1 Bi.", "The formation energy is relative to fcc Ca, rhombohedral Bi, ω-Ti (lower in r²SCAN than its usual form) and O₂ molecules.", "Learned potentials relaxed some other structures of this formula and put them higher, and DFT didn't calculate them, so one may still be lower. The nearest is in space group Pbca, and is estimated to lie about 25 meV per atom higher.", "No lower state came from starting with parallel or opposed spins.", "Its Fermi level lies about 0.5 eV above a gap of about 0.9 eV, with 4 electrons between them for every 32 atoms, and about 0.6 eV below a gap of about 2.7 eV, with 4 holes between them for every 32 atoms."]}, "run_times": {"relaxation_and_ground_state": ["The learned potential PET-MAD, first guess at the structure, which DFT may not use (32 atoms): 12 s on 4 vCPUs (AMD EPYC).", "r²SCAN single point, 2 runs (32 atoms): 83 s (20 k-points, spin-polarised) and 3.2 min (192 k-points) on 4 vCPUs (Intel Xeon).", "r²SCAN single point, 9 runs (light settings): from 12 s (32 atoms, 60 k-points) to 38 s (64 atoms, 36 k-points, spin-polarised) on 16 vCPUs (AMD EPYC), summing to 3.6 min.", "r²SCAN relaxation (32 atoms, 80 k-points, 6 steps): 70 s on 4 vCPUs (Intel Xeon 6975P-C).", "r²SCAN single point with band energies (32 atoms, 90 k-points, bands at 156 k-points): 46 s on 16 vCPUs (Intel Xeon Platinum 8488C).", "r²SCAN single point with density of states (32 atoms, 40 k-points, 320-point k-mesh for the density of states): 8.5 min on 4 vCPUs (Intel Xeon Platinum 8488C).", "r²SCAN+SOC single point with density of states (32 atoms, 40 k-points, 320-point k-mesh for the density of states): 14 min on 16 vCPUs (AMD EPYC).", "Together these used 5.8 vCPU-hours."]}}